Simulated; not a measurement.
{"formula": "Ta5Nb2Co6", "space_group": "R-3m", "property": "orbital make-up of the electronic states", "method": {"name": "r²SCAN, with Löwdin's projections of the states", "program": "our DFT code", "known_error": "In our tests on 61 crystals, our DFT code and VASP agreed within 0.05 eV on a centre and 1 point on a share nine times in ten, but another choice of orbitals often changes a share by 10 to 60% of itself, and typically moves a centre by 0.1 eV, or by 0.3 for an early metal's d and 0.7 for a metal's p."}, "notes": ["Our DFT code projects the states on free atoms' orbitals, made orthogonal by Löwdin's method, and our own script averages over energy, so counts and shares are approximate.", "A shell's centre is the mean energy of the middle 80% of its filled states, over all its element's atoms, and its marks are the means around their 10% and 90% points. Its count includes its share of the bonds, so a formally empty shell has one too.", "Energies are from the Fermi level, and states are counted down to −12 eV, or −17 for Ta 5d and Nb 4d. A shell may have gaps between its marks, so its centre is a mean and needn't be a level. Weight in a distant band can pull a mark far out, and the centre too.", "Densities of states are of both spins, and are converged to about 5%, except beside narrow peaks and in dips. Those at the Fermi level are averaged over about 0.1 eV, so beside a steep edge they take in its tail.", "The rest of the states lies in shells that aren't named, such as most elements' outer s, or in no orbital, as between the atoms. Most metals' empty p shells aren't projected on, so their neighbours' counts and shares take in part of that weight.", "These states are calculated without spin–orbit coupling, which would split Ta 5d.", "The remaining notes are on the crystal's structure and ground state.", "r²SCAN puts the magnetic metals Cr, Fe and Co too low in energy beside many of their compounds, so one that has been made can seem unstable, most of all where that element is among its competing phases.", "r²SCAN can give a metal moments that are too large, or that the real one lacks, and can choose the wrong order."], "caution": "The crystal's structure or ground state is in some doubt; see the notes after the results.", "values": {"filled_shells": {"Ta 5d": {"electrons_per_atom": 4.1, "centre_eV": -2.49, "lower_mark_eV": -4.7, "upper_mark_eV": -0.6}, "Nb 4d": {"electrons_per_atom": 4.3, "centre_eV": -2.28, "lower_mark_eV": -4.6, "upper_mark_eV": -0.4}, "Co 3d": {"electrons_per_atom": 7.8, "centre_eV": -2.29, "lower_mark_eV": -4.0, "upper_mark_eV": -0.7}}, "states_at_the_fermi_level_per_eV_per_atom": 0.89, "mean_states_per_eV_per_atom_in_ranges_from_the_fermi_level": {"−1.5 to 0 eV": 1.19, "−0.3 to 0 eV": 0.95, "0 to 0.3 eV": 0.87, "0 to 1.5 eV": 0.87}, "shares_at_the_fermi_level_percent": {"Co 3d": 41, "Ta 5d": 29, "Nb 4d": 18, "the rest": 11}, "states_at_the_fermi_level_per_eV_per_atom_of_its_element": {"Ta 5d": 0.68, "Nb 4d": 1.06, "Co 3d": 0.79}}, "structure": {"cell": {"a": 4.943, "c": 26.271}, "sites": [["Ta", "3a", 0, 0, 0], ["Ta", "6c", 0, 0, 0.1659], ["Ta", "6c", 0, 0, 0.4498], ["Nb", "6c", 0, 0, 0.3455], ["Co", "18h", 0.163, 0.837, 0.7458]], "relaxed_in": "r²SCAN", "starting_structure": "a calculated one from the Open Quantum Materials Database"}, "ground_state": {"method": "r²SCAN", "program": "our DFT code", "energy_above_hull_meV_per_atom": 40, "magnetic_order": "antiferromagnetic", "kind_of_order_is_decided_in_this_method": false}, "notes_on_the_results": {"notes": ["Within 1.5 eV of the Fermi level the density of states, per eV and atom and averaged over about 0.1 eV, is highest (1.52) at −1.00 eV. Within 1.5 eV of the Fermi level it is lowest (0.79) at +0.75 eV.", "The remaining notes are on the crystal's structure and ground state.", "The magnetic order is undecided, since the lowest states are too close to rank with confidence.", "In its magnetic order, a distortion strains the crystal by up to 1.3% and shifts atoms by up to 0.01 Å, which is averaged out in the structure that is given."]}, "run_times": {"this_property": ["Our DFT code, r²SCAN single point with density of states (13 atoms, 9×9×9 k-mesh, 16×16×16 k-mesh for the density of states, spin-polarised): 13 min on 32 vCPUs (Intel Xeon)."]}}